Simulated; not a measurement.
{"formula": "V2Rh3Ir3", "space_group": "P-6m2", "property": "plasma frequency and Fermi velocity", "method": {"name": "r²SCAN", "program": "The DFT code and BoltzTraP2 26.3.1", "known_error": "In our tests on 28 metals, its plasma frequencies missed the measured ones by 13% in the median and were mostly too high, most of all in the magnets Fe and FeSn, at 1.7 and 2.6 times the measured."}, "notes": ["BoltzTraP2 interpolated the bands from 976 irreducible k-points. The sums over the Fermi surface are at 300 K, without spin–orbit coupling. The plasma frequency is Drude's, unscreened. All electrons are taken to have one mean free path λ, which isn't calculated. Correlations that make electrons heavier are left out."], "structure": {"cell": {"a": 5.4, "c": 4.306}, "sites": [["V", "1a", 0, 0, 0], ["V", "1d", "1/3", "2/3", 0.5], ["Rh", "3j", 0.4988, 0.5012, 0], ["Ir", "3k", 0.8335, 0.1665, 0.5]], "relaxed_in": "r²SCAN", "starting_structure": "a calculated one from the Open Quantum Materials Database"}, "values": {"plasma_frequency_eV": 4.8, "rms_fermi_velocity_1e5_m_per_s": 5.23, "resistivity_times_mean_free_path_1e-16_ohm_m2": 11.6, "lowest_plasma_frequency_eV": 4.53, "highest_plasma_frequency_eV": 5.32, "resistivity_times_mean_free_path_along_best_axis_1e-16_ohm_m2": 9.45, "resistivity_times_mean_free_path_along_worst_axis_1e-16_ohm_m2": 13.1}, "ground_state": {"method": "r²SCAN", "program": "dft", "energy_above_hull_meV_per_atom": 0, "magnetic_order": "none"}, "notes_on_the_results": {"notes": ["The plasma frequency is 4.53 eV in the ab plane and 5.32 along c, with a root mean square of 4.80. On their own k-mesh, these sums have 0.44 states per eV and atom at the Fermi level.", "The resistivity times λ is 13.1 × 10⁻¹⁶ Ω m² in the ab plane and 9.45 along c, with a harmonic mean of 11.6."]}, "run_times": {"this_property": ["r²SCAN single point with band energies, 2 runs (8 atoms, 576 k-points): 30 s (bands at 72 k-points) and 42 s (bands at 152 k-points) on 4 vCPUs (Intel Xeon).", "r²SCAN single point with band energies, 5 runs (8 atoms, 576 k-points): from 7 s (bands at 363 k-points) to 24 s (bands at 320 k-points) on 16 vCPUs, summing to 65 s.", "BoltzTraP2, band interpolation and Boltzmann transport, 4 runs (8 atoms): from 7 s (8 bands, 72 irreducible k-points) to 16 s (9 bands, 976 irreducible k-points) on 4 vCPUs (Intel Xeon), summing to 41 s.", "Together these used 25 vCPU-minutes."]}}